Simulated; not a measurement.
{"formula": "Y6Bi5Sb", "space_group": "C2/m", "property": "Mössbauer parameters", "of": {"nucleus": "121Sb"}, "method": {"name": "r²SCAN+rVV10", "program": "dft", "known_error": "In our tests its isomer shifts missed 16 measured ones by 0.5 mm/s on average, and its quadrupole couplings missed 83 measured ones of various elements, three of them Sb's, by 10% in the median."}, "notes": ["The parameters are for atoms at rest. Velocities are for the γ ray of 37.13 keV. The coupling is eQVzz, for the ground level's tabulated quadrupole moment Q of −543 mb (Stone, IAEA, INDC(NDS)-0833, 2021).", "The isomer shift is against InSb, from the density at the nucleus by a straight line that is fitted to the measured shifts of 16 sites. In our tests that line put InSb itself at +0.47 mm/s, and not at zero. How well it ranks similar crystals hasn't been tested.", "Spin–orbit coupling is left out, which can move the gradients at and beside Bi and Sb. In our tests it moved some heavy elements' by next to nothing, and Bi's in Bi₂Se₃ by over half."], "caution": "Some of these results are doubtful; see the notes after them.", "values": {"sites": {"Sb": {"isomer_shift_mm_per_s": 1.51, "quadrupole_coupling_mm_per_s": -0.07}}}, "structure": {"cell": {"a": 7.683, "b": 13.305, "c": 7.687, "beta": 109.45}, "sites": [["Y", "4i", 0.253, 0, 0.7489], ["Y", "8j", 0.2476, 0.335, 0.7479], ["Bi", "2a", 0, 0, 0], ["Bi", "4g", 0, 0.3322, 0], ["Bi", "4h", 0, 0.1665, 0.5], ["Sb", "2d", 0, 0.5, 0.5]], "relaxed_in": "r²SCAN+rVV10", "starting_structure": "a calculated one from the Alexandria database"}, "ground_state": {"method": "r²SCAN+rVV10", "program": "dft", "energy_above_hull_meV_per_atom": 0, "magnetic_order": "none"}, "notes_on_the_results": {"notes": ["At Sb, a coarser mesh of k-points changes the quadrupole coupling by 0.02 mm/s.", "So its gradient, in 10²¹ V/m², isn't given as a value: Vzz = +0.155 towards a neighbouring Y and η = 0.17.", "By Löwdin's projections, Sb's valence shell holds 1.54 s and 4.04 p electrons, of which the p orbital along the axis of Vzz holds 1.35 electrons, and the two across it 1.35 each on average. These counts move charge from anions to cations, so they compare only between sites with like neighbours, and to about 0.03 electron. In our tests an imbalance of under 0.2 electron followed the gradient poorly. In a few test crystals an s electron was worth about −19 mm/s of shift, and a p electron +1.", "The remaining notes are on the crystal's structure and ground state.", "Spin–orbit coupling takes the ground state's density of states at the Fermi level from 0.12 to 0.15 per eV per atom."]}, "run_times": {"this_property": ["r²SCAN+rVV10 single point with electric field gradients, 2 runs (12 atoms): 17 s (256 k-points) and 32 s (525 k-points) on 16 vCPUs (AMD EPYC).", "r²SCAN+rVV10 single point (12 atoms, 256 k-points): 22 s on 16 vCPUs (AMD EPYC).", "Together these used 19 vCPU-minutes."]}}